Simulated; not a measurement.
{"formula": "SrBiMn2O6", "space_group": "I4mm", "property": "magnetic ordering temperature, exchange couplings and magnons", "method": {"name": "r²SCAN linear response, with a classical Monte Carlo", "program": "The DFT code and UppASD 6.0.2"}, "notes": ["The spins are turned slightly, with all the electrons free to relax, and the energy is mapped on E = −Σ J e·e over pairs of unit vectors, so a positive J favours parallel spins.", "The response leaves out the U with which the crystal was relaxed.", "The Curie–Weiss temperature is much rougher than an ordering temperature, and can have the wrong sign where couplings compete.", "A coupling's neighbours are the number of such pairs that an atom of its first site has, on average.", "The values leave out spin–orbit coupling.", "The remaining notes are on the crystal's structure and ground state.", "r²SCAN+U can choose the wrong magnetic order, or give one to a crystal that really has none."], "caution": "Some of these results are doubtful; see the notes after them.", "structure": {"cell": {"a": 5.478, "c": 7.802}, "sites": [["Sr", "2a", 0, 0, 0], ["Bi", "2a", 0, 0, 0.4554], ["Mn", "4b", 0, 0.5, 0.2566], ["O", "4b", 0, 0.5, 0.0129], ["O", "8c", 0.238, 0.238, 0.2738]], "relaxed_in": "r²SCAN+U (U = 1.7 eV on Mn)", "starting_structure": "a calculated one from the Materials Project"}, "values": {"curie_temperature_K": 418, "mean_field_temperature_K": 505, "curie_weiss_temperature_K": 505, "model_keeps_the_order": true, "magnon_bandwidth_meV": 123, "spin_wave_stiffness_meV_Å2": 384, "exchange_stiffness_pJ_per_m": 9.2, "mean_spins_with_what_they_induce_μB": {"Mn": 3.5}, "chief_couplings": [{"pair": "Mn–Mn", "distance_Å": 3.87, "neighbours": 4, "J_meV": 19.1}, {"pair": "Mn–Mn", "distance_Å": 3.9, "neighbours": 2, "J_meV": 12.0}, {"pair": "Mn–Mn", "distance_Å": 5.48, "neighbours": 2, "J_meV": -2.5}, {"pair": "Mn–Mn", "distance_Å": 5.48, "neighbours": 2, "J_meV": 0.4}, {"pair": "Mn–Mn", "distance_Å": 5.5, "neighbours": 8, "J_meV": -0.5}, {"pair": "Mn–Mn", "distance_Å": 7.75, "neighbours": 4, "J_meV": 4.5}, {"pair": "Mn–Mn", "distance_Å": 7.8, "neighbours": 2, "J_meV": 6.8}, {"pair": "Mn–Mn", "distance_Å": 11.7, "neighbours": 2, "J_meV": 1.3}]}, "ground_state": {"method": "r²SCAN+U", "program": "dft", "energy_above_hull_meV_per_atom": 18, "magnetic_order": "ferromagnetic"}, "notes_on_the_results": {"notes": ["An oxide or a halide without a gap is often a false metal, whose couplings can be far from the real crystal's.", "In this calculation it is a metal.", "All of one atom's couplings add up to: Mn +131 meV. The model fades them out between 12 and 24 Å, and each sum is of the faded ones, though the chief couplings are given whole.", "In the model this order is stable against every small turn, so no spiral, canting or other order lies lower.", "The magnons are from linear spin-wave theory without anisotropy. Their stiffness is the geometric mean of three principal values that run from 360 to 430 meV Å². The higher magnons would be broadened by the electrons' spin flips.", "The response is on a k-mesh of 729 points, with a smearing of 0.1 eV.", "A metal's distant couplings converge slowly. In our test on 142 metals of up to 16 atoms, by the force theorem, a k-mesh 1.5 times as fine, with the couplings faded out by 36 Å, changed the mean-field temperature by a median 1%. It changed those stiffnesses and magnon speeds that we would give as values by a median 3%, and one in ten by over 14%, and it reversed the order's stability against small turns in 9 of the metals.", "The remaining notes are on the crystal's structure and ground state.", "Another structure of this formula, one from the Materials Project in space group Cm, lies 7 meV per atom below the crystal.", "The crystal comes out as a metal with its U, which suits insulators: a U favours moments, and an order of charges or orbitals that would open a gap can be missed."]}, "run_times": {"this_property": ["r²SCAN single point (10 atoms, 5×5×5 k-mesh, spin-polarised, light settings): 17 s on 4 vCPUs (AMD EPYC).", "r²SCAN single point with exchange couplings (10 atoms, 9×9×9 k-mesh, spin-polarised): 7.0 min on 4 vCPUs (Intel Xeon).", "UppASD, classical Heisenberg Monte Carlo temperature scan with the model's ground state and spin waves (2 spins and 1,012 couplings per cell, supercells of some thousands of spins): 4.0 min on 2 vCPUs (AMD EPYC).", "Together these used 37 vCPU-minutes."]}}